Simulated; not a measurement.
{"formula": "Zn0.745Cd0.255S", "space_group": "F-43m", "property": "random alloy", "of": {"alloy": "Zn1-xCdxS", "x": 0.255}, "method": {"name": "r²SCAN on a special quasirandom cell of 110 atoms, at 0 K and without the entropy of mixing; the gap is HSE06's without spin–orbit coupling, self-consistent on one k-point, plus what a dense mesh adds in the end members, and with degenerate band edges averaged", "program": "The DFT code, and icet 4.0 for the arrangement", "known_error": "In our tests on 14 alloys of tetrahedral semiconductors, the gap (with spin–orbit coupling, where that was calculated) was on average 0.2 eV narrower than the measured one (mostly at low temperature); outside the nitrides the bowing was on average 0.1 eV off, and usually too small; and six alloys' interaction parameters lay on average 0.03 eV from those fitted to phase diagrams, usually above."}, "notes": ["The gap with spin–orbit coupling is HSE06's, less the 0.02 eV that the coupling takes from the end members' gaps in r²SCAN, in proportion.", "The distances are means over each shared site's 4 nearest atoms.", "The formation energy is relative to hcp Zn, hcp Cd and orthorhombic S₈.", "Our list of phases has no other structure of this formula, so none was compared."], "values": {"band_gap_eV": 2.92, "band_gap_with_spin_orbit_eV": 2.9, "gap_type": "direct", "valence_top_at": "Γ", "conduction_bottom_at": "Γ", "bowing_at_this_x_eV": 0.68, "end_members_gaps_in_this_structure_eV": {"ZnS": 3.38, "CdS": 2.11}, "mixing_energy_meV_per_atom": 13.4, "interaction_parameter_eV_per_shared_site": 0.141, "formation_energy_eV_per_atom": -0.924, "density_g_per_cm3": 4.34, "volume_Å3_per_atom": 20.92, "volume_above_vegards_law_percent": -0.2, "mean_nearest_neighbour_distances_Å": {"Zn–S": 2.35, "Cd–S": 2.52}}, "structure": {"cell": {"a": 5.511}, "sites": [[{"Zn": 0.745, "Cd": 0.255}, "4a", 0, 0, 0], ["S", "4c", 0.25, 0.25, 0.25]], "relaxed_in": "r²SCAN", "starting_structure": "one between the relaxed ZnS and CdS, both begun in the structure of ZnS, which is a measured one from the Crystallography Open Database"}, "ground_state": {"method": "r²SCAN", "program": "dft", "energy_above_hull_meV_per_atom": 13}, "notes_on_the_results": {"notes": ["The structure is the supercell's average, in ZnS's symmetry, and the atoms lie up to 0.26 Å from its sites. A learned potential took the relaxation's first steps, and DFT finished it."]}, "run_times": {"this_property": ["r²SCAN single point, 6 runs (2 atoms): from 1 s (9×9×9 k-mesh) to 9 s (440 k-points) on 4 vCPUs, summing to 27 s.", "r²SCAN relaxation, 2 runs (2 atoms, 6×6×6 k-mesh): 2 s (3 steps) and 3 s (4 steps) on 4 vCPUs.", "r²SCAN relaxation (110 atoms, 2×2×2 k-mesh, 3 steps): 6.3 min on 16 vCPUs (AMD EPYC).", "r²SCAN single point with band energies, 6 runs (2 atoms): from 1 s (6×6×6 k-mesh, bands at 2 k-points) to 4 s (55 k-points, bands at 2 k-points) on 4 vCPUs, summing to 12 s.", "r²SCAN single point with band energies (110 atoms, 1 k-point, bands at 1 k-point): 2.8 min on 16 vCPUs (AMD EPYC).", "The learned potential PET-MAD, first guess at the structure, which DFT may not use (2 atoms): 12 s on 4 vCPUs (Intel Xeon).", "The learned potential PET-MAD, relaxations of the shaken end members, with the choice of their supercell (110 atoms): 82 s on 4 vCPUs (AMD EPYC).", "HSE06 single point with band energies, 4 runs (2 atoms, bands at 2 k-points): from 10 s (6×6×6 k-mesh) to 14 s (55 k-points) on 16 vCPUs, summing to 47 s.", "icet and the learned potential PET-MAD, search for a special quasirandom structure, and its relaxation to start DFT from (110 atoms): 84 s on 4 vCPUs (AMD EPYC).", "r²SCAN+SOC single point with band energies, 2 runs (2 atoms, 55 k-points, bands at 2 k-points): 10 to 11 s each on 4 vCPUs (AMD EPYC).", "HSE06 single point with unfolded bands (110 atoms, 1 k-point, bands at 1 k-point): 19 min on 32 vCPUs (Intel Xeon).", "Together these used 13 vCPU-hours.", "Its runs, timed or not, include those on its pure end members."]}}